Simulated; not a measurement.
{"formula": "NiMn3Sn2(PO4)6", "space_group": "P1", "property": "altermagnetism and spin splitting", "method": {"name": "r²SCAN+U (U = 2.4 eV on Ni and 1.7 eV on Mn)", "program": "dft", "known_error": "Its classing of a given order agreed with a second analysis for all 137 antiferromagnets in our tests, so it is as sure as the calculated order and structure."}, "notes": ["The values leave out spin–orbit coupling.", "The remaining notes are on the crystal's structure and ground state.", "In our tests on oxides, the gap in r²SCAN with a U missed measured ones by 0.5 eV on average, and was about as often too wide as too narrow.", "r²SCAN+U can choose the wrong magnetic order, or give one to a crystal that really has none.", "With a U, an order of the d orbitals can distort a crystal far more than it really does."], "caution": "The crystal's structure or ground state is in some doubt; see the notes after the results.", "structure": {"cell": {"a": 8.301, "b": 8.436, "c": 8.547, "alpha": 61.14, "beta": 62.31, "gamma": 62.08}, "sites": [["Ni", "1a", 0, 0, 0], ["Mn", "1a", 0.3121, 0.2892, 0.2994], ["Mn", "1a", 0.5038, 0.4938, 0.4952], ["Mn", "1a", 0.7977, 0.793, 0.7981], ["Sn", "1a", 0.1506, 0.1449, 0.1477], ["Sn", "1a", 0.6505, 0.6431, 0.6471], ["P", "1a", 0.1026, 0.6904, 0.3919], ["P", "1a", 0.1946, 0.6031, 0.8989], ["P", "1a", 0.399, 0.0907, 0.7008], ["P", "1a", 0.6011, 0.8896, 0.1983], ["P", "1a", 0.7059, 0.3923, 0.0878], ["P", "1a", 0.8995, 0.1907, 0.5991], ["O", "1a", 0.0444, 0.2077, 0.3971], ["O", "1a", 0.0478, 0.6488, 0.812], ["O", "1a", 0.088, 0.8965, 0.2451], ["O", "1a", 0.1378, 0.5454, 0.319], ["O", "1a", 0.1558, 0.751, 0.9698], ["O", "1a", 0.2066, 0.3968, 0.0465], ["O", "1a", 0.2553, 0.0741, 0.9023], ["O", "1a", 0.2568, 0.6423, 0.4715], ["O", "1a", 0.33, 0.1074, 0.559], ["O", "1a", 0.3956, 0.042, 0.2162], ["O", "1a", 0.4021, 0.5801, 0.7508], ["O", "1a", 0.4696, 0.2529, 0.6446], ["O", "1a", 0.5617, 0.3254, 0.0999], ["O", "1a", 0.5641, 0.889, 0.7207], ["O", "1a", 0.5763, 0.7295, 0.4046], ["O", "1a", 0.6396, 0.8151, 0.0534], ["O", "1a", 0.6581, 0.457, 0.2435], ["O", "1a", 0.7308, 0.5553, 0.8855], ["O", "1a", 0.7357, 0.3954, 0.5767], ["O", "1a", 0.7507, 0.9566, 0.1747], ["O", "1a", 0.8218, 0.0366, 0.6483], ["O", "1a", 0.8976, 0.7103, 0.5422], ["O", "1a", 0.9112, 0.2413, 0.071], ["O", "1a", 0.9656, 0.1669, 0.7463]], "relaxed_in": "r²SCAN+U (U = 2.4 eV on Ni and 1.7 eV on Mn)", "starting_structure": "a calculated one from the Alexandria database"}, "values": {"is_altermagnet": false, "largest_spin_moment_within_a_sphere_μB": 4.05}, "ground_state": {"method": "r²SCAN+U", "program": "dft", "energy_above_hull_meV_per_atom": 109, "magnetic_order": "antiferromagnetic"}, "notes_on_the_results": {"notes": ["In the calculated order, spins are opposed in all of the Mn1–Mn2 pairs at 4.02 Å and in all of the Mn3–Ni pairs at 4.15 Å. An element's sites are numbered as they come in the structure. The real crystal's pattern can be another.", "It isn't an altermagnet, since a translation takes one spin's atoms to the other's, which makes the two spins' bands the same at every k-point. None of the orders that were searched is one.", "The remaining notes are on the crystal's structure and ground state.", "The crystal's relaxation began in space group R3 with 36 atoms in the primitive cell, and didn't keep that symmetry."]}}